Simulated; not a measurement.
{"formula": "MgMn4GaC2", "space_group": "P-6m2", "property": "magnetocrystalline anisotropy and orbital moments", "method": {"name": "r²SCAN with spin–orbit coupling, in the projected form, by second variation, summed by tetrahedra", "program": "dft", "known_error": "On 20 ferromagnetic metals in our tests, given their measured structures and orders, it had the measured easy direction for 16 and the anisotropy constant within a factor of two for 10, but another order can reverse its sign. r²SCAN has no unique form for spins that can tilt. On 60 random magnets with small cells, in the DFT code but with smearing, older PAW data and coarser k-meshes, the spin–orbit part in its multicollinear form, which we trust less, differed from the projected form's by a median of 21%, and had the other sign for 6. In the projected form, second variation came within 10% of self-consistent runs for 56 of the 58 of those that had both."}, "notes": ["The anisotropy is for 0 K, and includes the dipolar energy. We haven't tested the orbital moments against measurements.", "The remaining notes are on the crystal's structure and ground state.", "r²SCAN can give a metal moments that are too large, or that the real one lacks, and can choose the wrong order."], "structure": {"cell": {"a": 2.928, "c": 13.023}, "sites": [["Mg", "1a", 0, 0, 0], ["Mn", "2g", 0, 0, 0.3427], ["Mn", "2h", "1/3", "2/3", 0.1816], ["Ga", "1d", "1/3", "2/3", 0.5], ["C", "2i", "2/3", "1/3", 0.2596]], "relaxed_in": "r²SCAN", "starting_structure": "a calculated one from the Open Quantum Materials Database"}, "values": {"anisotropy_constant_MJ_per_m3": 0.47, "anisotropy_energy_meV_per_magnetic_atom": 0.07, "easy_axis": "c", "direction_is_clear_of_the_k_point_error": true, "orbital_moments_μB": {"spins along c": {"Mn1": 0.017, "Mn2": 0.017}, "spins along a": {"Mn1": 0.013, "Mn2": 0.017}}}, "ground_state": {"method": "r²SCAN", "program": "dft", "energy_above_hull_meV_per_atom": 28, "magnetic_order": "antiferromagnetic"}, "notes_on_the_results": {"notes": ["In the calculated order, spins are parallel out to 3.98 Å, and opposed in all of the Mn1–Mn1 pairs at 4.10 Å and in all of the Mn2–Mn2 pairs at 4.73 Å. An element's sites are numbered as they come in the structure. The real crystal's pattern can be another.", "Spin–orbit coupling is added to the collinear state by second variation. In r²SCAN the spin moments within atomic spheres are Mn1 ±2.55, Mn2 ±2.49, C ±0.29 μB.", "The easy axis is c. Spins at right angles to it, along a, cost 0.070 meV per magnetic atom more, so K = 0.47 MJ/m³, to within about 0.04 from the k-points and how they are summed.", "In meV per magnetic atom, the energy along a less that along c is made of +0.195 from spin–orbit coupling in second variation with smearing, −0.001 from removing the smearing and −0.124 from the dipolar fields between the atoms (without a sample's shape). Half the change in each element's spin–orbit energy is Mg +0.001, Mn +0.180, Ga +0.012, C +0.000. That splits what two elements cause together equally between them, and would add up to the first part if second order were exact.", "Orbital moments are means over a site's atoms, projected on orthogonalised (Löwdin) atomic orbitals, in second variation, and positive where parallel to the atom's spin.", "The dipolar part is summed over the spin density of the run without spin–orbit coupling. It leaves out each atom's field on itself, taking an atom to be all the points that lie nearest to it. With touching spheres as the atoms, it would be −0.119 meV per magnetic atom, in place of −0.124.", "In its projected form, r²SCAN sees the spin density only along the direction that is being tested, so a tilt of the spins away from that direction has no exchange field.", "The finest k-mesh has 4,056 points. The directions' energies are summed on it by tetrahedra, which have no smearing but converge more slowly with the k-mesh. The density, the spin and orbital moments and the elements' shares have a Gaussian smearing of 0.1 eV. The PAW data and the cutoff, of 528 eV, are the defaults of the DFT code."]}, "run_times": {"this_property": ["r²SCAN single point (8 atoms, 507 k-points, spin-polarised): 1.8 min on 4 vCPUs (Intel Xeon).", "NumPy and SciPy, dipolar sum over the spin density: 11 s on 4 vCPUs (Intel Xeon).", "r²SCAN single point with force-theorem magnetic anisotropy, continued from the converged state (8 atoms, 507 k-points, 4,056-point k-mesh for the non-self-consistent bands, spin-polarised): 17 min on 4 vCPUs (Intel Xeon).", "Together these used 76 vCPU-minutes."]}}